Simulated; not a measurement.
{"formula": "CsTl2ZnF5", "space_group": "I4/mcm", "property": "Bader charges", "method": {"name": "r²SCAN, with Bader's analysis of the density", "program": "our DFT code", "known_error": "In our tests on over 100 crystals, our DFT code's and VASP's mean charges of an element differed by 0.01 e in the median, and by about 0.3 e at most, in perchlorates, where our DFT code's match a calculation with all the electrons."}, "notes": ["A Bader charge is not an oxidation state: in a salt it's usually smaller, and in an alloy it also counts how the atoms share the space.", "Our own script averages the atoms' charges, and gives any maximum of the density on a bond between two like atoms of a non-metal or metalloid to those atoms.", "The values leave out spin–orbit coupling.", "The remaining notes are on the crystal's structure and ground state.", "Without spin–orbit coupling, the gap in r²SCAN of a halide of Tl or Pb is typically about 10% too narrow."], "values": {"mean_charges_e": {"Cs": 0.91, "Tl": 0.86, "Zn": 1.43, "F": -0.81}, "mean_basin_volumes_Å3": {"Cs": 32.2, "Tl": 27.8, "Zn": 11.0, "F": 15.5}}, "structure": {"cell": {"a": 7.532, "c": 12.436}, "sites": [["Cs", "4a", 0, 0, 0.25], ["Tl", "8h", 0.1869, 0.6869, 0], ["Zn", "4b", 0, 0.5, 0.25], ["F", "4c", 0, 0, 0], ["F", "16l", 0.1412, 0.6412, 0.3434]], "relaxed_in": "r²SCAN", "starting_structure": "a calculated one from the Alexandria database"}, "ground_state": {"method": "r²SCAN", "program": "our DFT code", "energy_above_hull_meV_per_atom": 43, "magnetic_order": "none"}, "run_times": {"this_property": ["Our DFT code, r²SCAN single point with Bader charges (18 atoms, 5×5×5 k-mesh): 20 s on 4 vCPUs (Intel Xeon)."]}}